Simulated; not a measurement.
{"formula": "Sc4CoNi2Rh", "space_group": "R-3m", "property": "electric field gradients and quadrupole couplings", "method": {"name": "r²SCAN", "program": "our DFT code", "known_error": "In our tests on 74 crystals, none a known magnet or with a U, 83 quadrupole couplings lay typically 10% from the measured ones, but small ones can be far off, and in four salts with nearly degenerate d orbitals Fe's Mössbauer splittings were mostly 1.6 to 3 times too large."}, "notes": ["The gradients are for atoms at rest. Vzz is the tensor's principal value of largest size. A coupling is the size of eQVzz/h, for the isotope's tabulated quadrupole moment Q (Stone, IAEA, INDC(NDS)-0833, 2021). A site's number counts its element's sites in the structure's order.", "The gradient at Ni is less sure than the known error says. In our repeats of gradients over 0.3 × 10²¹ V/m² that passed our other checks, our DFT code's and VASP's sizes differed by over a quarter at 17 of 48 sites of Ni and 12 of 44 of Ir, against 4% of all others.", "The gradients are those of the magnetic state, whose order, uneven filling of the orbitals or slight distortion can give a site a gradient or an asymmetry that the structure's symmetry forbids. Where it makes a site's atoms differ, the largest is given. An NQR line leaves out the hyperfine field of that order, which would split it.", "The remaining notes are on the crystal's structure and ground state.", "r²SCAN puts the magnetic metals Cr, Fe and Co too low in energy beside many of their compounds, so one that has been made can seem unstable, most of all where that element is among its competing phases.", "r²SCAN can give a metal moments that are too large, or that the real one lacks, and can choose the wrong order."], "caution": "Some of these results are doubtful; see the notes after them.", "structure": {"cell": {"a": 4.487, "c": 21.986}, "sites": [["Sc", "6c", 0, 0, 0.1237], ["Sc", "6c", 0, 0, 0.3738], ["Co", "3a", 0, 0, 0], ["Ni", "6c", 0, 0, 0.2498], ["Rh", "3b", 0, 0, 0.5]], "relaxed_in": "r²SCAN", "starting_structure": "a calculated one from the Alexandria database"}, "values": {"sites": {"Sc1": {"Vzz_1e21_V_per_m2": 0.53, "asymmetry": 0.0, "Vzz_axis": "along c (along its bonds to Co and Ni)", "isotope": "45Sc", "quadrupole_coupling_size_MHz": 2.83, "highest_NQR_line_MHz": 0.605}, "Sc2": {"Vzz_1e21_V_per_m2": -0.58, "asymmetry": 0.0, "Vzz_axis": "along c (along its bonds to Ni and Rh)", "isotope": "45Sc", "quadrupole_coupling_size_MHz": 3.09, "highest_NQR_line_MHz": 0.663}, "Co": {"Vzz_1e21_V_per_m2": 0.49, "asymmetry": 0.0, "isotope": "59Co", "quadrupole_coupling_size_MHz": 4.94, "highest_NQR_line_MHz": 1.06}, "Ni": {"Vzz_1e21_V_per_m2": 0.03}, "Rh": {"Vzz_1e21_V_per_m2": -0.91, "asymmetry": 0.0}}}, "ground_state": {"method": "r²SCAN", "program": "our DFT code", "energy_above_hull_meV_per_atom": 19, "magnetic_order": "ferromagnetic", "kind_of_order_is_decided_in_this_method": false}, "notes_on_the_results": {"notes": ["At Co, Ni and Rh, a coarser mesh of k-points may change the gradient by up to a quarter, or by 0.04 × 10²¹ V/m² where it is small.", "At Ni the asymmetry comes out as 0.00, and 61Ni's coupling and highest NQR line as 0.129 and 0.065 MHz. Only Vzz is given as a value, and it shows only that the gradient is near zero, since in a metal so small a one may be mostly the k-mesh's noise.", "The remaining notes are on the crystal's structure and ground state.", "The magnetic order is undecided, since the lowest states are too close to rank with confidence."]}, "run_times": {"this_property": ["Our DFT code, r²SCAN single point with electric field gradients, 2 runs (8 atoms, spin-polarised): 45 s (1,372 k-points) and 68 s (2,916 k-points) on 16 vCPUs (AMD EPYC)."]}}